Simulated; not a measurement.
{"formula": "YInS3", "space_group": "R-3", "property": "relaxed structure and formation energy", "method": {"name": "r²SCAN", "program": "dft", "known_error": "On compounds other than oxides and halides in our tests, it missed measured formation enthalpies by 0.06 eV per atom and volumes by 1.6% on average. Its competing phases and elements may have used any of our builds. Put on one zero, their energies agreed within 0.13 meV per atom in nine of ten, but about one magnetic run in fifty ended in another state."}, "notes": ["A learned potential took the relaxation's first steps, and DFT finished it. No distortion of lower symmetry was looked for, except any that an order of spins or orbitals brings, so the crystal may be unstable against one.", "The hull is built from a list of measured and predicted phases of these elements, in the same method. Most of those were relaxed by a learned potential and then loosely by DFT, which in a few left the potential's cell as it was.", "In our tests the cohesive energies of 22 transition metals missed by 0.4 eV per atom on average, and a compound carries its elements' errors in proportion.", "The formation energy is relative to hcp Y (ferromagnetic in r²SCAN, unlike the real metal; the moments lower that metal by about 40 meV per Y atom), tetragonal In and orthorhombic S₈.", "The gap in r²SCAN is typically 20 to 30% too narrow, by our tests."], "values": {"formation_energy_eV_per_atom": -1.541, "energy_above_hull_meV_per_atom": 47, "cohesive_energy_eV_per_atom": 4.62, "band_gap_eV": 2.25, "gap_is_direct": false, "least_direct_gap_eV": 2.37, "density_g_per_cm3": 4.18, "volume_Å3_per_atom": 23.8, "magnetic_order": "none", "dimensions_of_bonding": 3, "is_polar": false, "nearest_neighbours_Å": {"In–S": 2.59, "Y–S": 2.7}, "neighbours": {"Y": "6 S (3 at 2.70 and 3 at 2.78 Å) [YS₆ octahedron, angles 80 to 101°]", "In": "6 S (3 at 2.59 and 3 at 2.71 Å) [InS₆ octahedron, angles 82 to 101°]", "S": "2 In at 2.59 and 2.71 Å and 2 Y at 2.70 and 2.78 Å"}, "shortest_distances_of_other_pairs_Å": {"Y–In": 3.64, "In–In": 3.95, "Y–Y": 3.95}, "lowest_mixture_of_other_formulas": [{"formula": "In2S3", "space_group": "I4_1/amd", "share_of_atoms": 0.5, "formation_energy_eV_per_atom": -0.767, "structure_is_from": "the Materials Project"}, {"formula": "Y2S3", "space_group": "Ia-3", "share_of_atoms": 0.5, "formation_energy_eV_per_atom": -2.408, "structure_is_by_analogy": true}], "energy_above_that_mixture_meV_per_atom": 47}, "structure": {"cell": {"a": 6.754, "c": 18.074}, "sites": [["Y", "6c", 0, 0, 0.1485], ["In", "6c", 0, 0, 0.35], ["S", "18f", 0.0102, 0.3089, 0.2522]], "relaxed_in": "r²SCAN", "before_relaxation": {"source": "a calculated one from the Alexandria database", "space_group": "R-3", "cell": {"a": 6.798, "c": 18.151}, "sites": [["Y", "6c", 0, 0, 0.1482], ["In", "6c", 0, 0, 0.3507], ["S", "18f", 0.0093, 0.3073, 0.2518]]}}, "notes_on_the_results": {"notes": ["Through its 6 S, Y shares a face with 1 In, edges with 3 Y, and corners with 9 In. Through its 6 S, In shares a face with 1 Y, edges with 3 In, and corners with 9 Y.", "The Y₂S₃ in the mixture lies 9 meV per atom below a measured form, which is in space group P2_1/m (COD 4030479).", "Another structure of this formula, one from Alexandria in space group P2_1/m, lies 5 meV per atom above the crystal, which counts as a tie, and its volume is about 17% larger.", "No moments survive from a start with parallel spins.", "The band gap is indirect, from a point near k = (0.43, −0.15, 0.18) to a point near k = (0.33, 0.35, 0.02). At their nearest, the two edges' k-points lie 0.25 Å⁻¹ apart. The least direct gap lies at a point near k = (0.33, 0.29, 0.65). Here k is in the reciprocal axes of the conventional cell."]}, "run_times": {"relaxation_and_ground_state": ["The learned potential PET-MAD, first guess at the structure, which DFT may not use (10 atoms): 11 s on 4 vCPUs (AMD EPYC).", "r²SCAN single point, 2 runs (10 atoms): 11 s (50 k-points, spin-polarised) and 16 s (196 k-points) on 4 vCPUs.", "r²SCAN relaxation (10 atoms, 50 k-points, 5 steps): 11 s on 4 vCPUs (AMD EPYC).", "r²SCAN single point with band energies, 3 runs (10 atoms, 50 k-points): from 11 s (bands at 42 k-points) to 15 s (bands at 45 k-points) on 4 vCPUs (AMD EPYC), summing to 37 s.", "Together these used 5.7 vCPU-minutes."]}}